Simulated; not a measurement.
{"formula": "MgNiSi2", "space_group": "Cmcm", "property": "optical response and colour of a metal", "method": {"name": "r²SCAN", "program": "dft", "known_error": "In our tests on 21 metals, its reflectance near 633 nm missed the measured one by 4 percentage points in the median, but by 19 to 28 in copper, TiN and AuAl₂, and in an earlier test by 38 in VN."}, "notes": ["The spectrum is that of independent particles, without local fields or spin–orbit coupling. The free electrons' damping isn't calculated, but taken as 0.1 eV. The transitions between bands are smeared by 0.1 eV, and their lifetimes, which would smooth peaks and dips, are left out.", "A reflectance is a flat surface's at normal incidence, and the colour is that of its mirror reflection in daylight. They and ε are means over polarisations. The film is free-standing and has that mean ε, and the sunlight is AM1.5G. The sphere is far smaller than the wavelength, and a value for a range is a mean over photon energy.", "The lowest plasmon is taken as the first energy at which ε₁ rises through zero with an ε₂ under 2, or under 5 if that zero is sharp. The strongest peak of energy loss can lie far higher. Over 8 eV ε₁ often grazes zero, so the plasmon can be many eV wide, and another zero could have counted. Its energy hasn't been tested against measurement."], "structure": {"cell": {"a": 3.682, "b": 8.921, "c": 6.743}, "sites": [["Mg", "4c", 0, 0.0656, 0.25], ["Ni", "4c", 0, 0.7855, 0.25], ["Si", "8f", 0, 0.3547, 0.0484]], "relaxed_in": "r²SCAN", "starting_structure": "a calculated one from the Alexandria database"}, "values": {"unscreened_plasma_energy_of_free_electrons_eV": 4.75, "least_unscreened_plasma_energy_over_polarisations_eV": 4.33, "polarisation_of_plasmon_and_onset": "along c", "lowest_plasmon_eV": 18.32, "interband_onset_eV": null, "reflectance_percent": {"450 nm": 57, "550 nm": 60, "633 nm": 60, "650 nm": 60}, "permittivity_at_633_nm": {"ε1": 1.6, "ε2": 33}, "interband_ε2": {"0.5 eV": 18, "0.75 eV": 18, "1 eV": 21, "1.25 eV": 32, "1.5 eV": 35, "2 eV": 32, "3 eV": 19, "5 eV": 11}, "colour_CIELAB": {"L*": 82, "a*": 0, "b*": 3, "C*": 3}, "sunlight_absorbed_by_an_opaque_piece_percent": 41, "daylight_through_a_10_nm_film_percent": 15, "width_of_hyperbolic_range_eV": 0.0, "absorption_of_a_small_sphere_in_water_um2_per_um3": {"400 to 700 nm": 11, "700 to 1350 nm": 3.4}, "mean_interband_ε2_from_800_to_2500_nm": 25}, "ground_state": {"method": "r²SCAN", "program": "dft", "energy_above_hull_meV_per_atom": 64, "magnetic_order": "none"}, "notes_on_the_results": {"notes": ["The free electrons' plasma energy is 4.75 eV (4.3 along a, 4.8 along b and 5.1 along c). The plasmon is given for light polarised along c, where the crystal conducts best. That polarisation's ε₁ first rises through zero at 0.82 eV, but with an ε₂ of 25 that is too damped to count as a plasmon. The lowest zero that is sharp, or has little loss, is the plasmon at 18.32 eV.", "Up to 8 eV, the mean ε₂ of the transitions between bands has a local peak of 38 at 1.6 eV. For light polarised along c, the ε₂ of the transitions between bands is already over 1 at 0.3 eV, the lowest energy that is looked at, so no onset is given. A clear window, in which it stays under 1 just above the plasmon, is looked for only where the plasmon lies under 5 eV.", "At 633 nm, by axis, ε is 4.0 + 26i along a, 1.4 + 37i along b and −0.59 + 35i along c. Depending on the polarisation, it reflects 55% along a, 63% along b and 63% along c, a contrast of 7 points by the unrounded values.", "The absorption of a small sphere of it in water has no strong, clear peak between 0.5 and 5 eV, but rises to 49 μm² per μm³ by 5 eV. The sphere's plasmon needs ε₁ near −3.5 and a small ε₂.", "From 1.94 eV to 3.14 eV, ε₁ is negative for one polarisation and positive for another, and that is the widest of several such stretches. But to count as hyperbolic it has to be larger in size than ε₂ in both, and no such range is 0.05 eV wide. Within that stretch it comes nearest at 2.52 eV, where ε is 4.0 + 21i along a, −6.7 + 27i along b and −5.3 + 20i along c.", "The remaining notes are on the crystal's structure and ground state.", "Another structure of this formula, one from Alexandria in space group P2_1/m, lies 29 meV per atom below the crystal."]}, "run_times": {"this_property": ["r²SCAN single point with independent-particle optics (8 atoms, 540 k-points, 270-point k-mesh for the optics, 83 bands, k·p interpolation between the k-points): 1.9 min on 4 vCPUs (Intel Xeon)."]}}